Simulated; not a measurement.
{"formula": "Mn2TeS6", "space_group": "C2/m", "property": "band gap and magnetic moments under pressure", "method": {"name": "r²SCAN+rVV10, from cells of slightly less and more volume with the shape and atoms relaxed, at 0 K", "program": "dft", "known_error": "In our tests of r²SCAN on nine mostly stiff crystals without moments, the gap's dE/d ln V was on average 1.0 eV from the measured one and its dE/dP 7 meV per GPa, though a soft crystal's error per GPa can be many times that, and those tests say nothing of a magnet's slopes."}, "notes": ["Its molecules, chains or layers are only weakly bound to one another, so the modulus, and any slope per GPa, is rough.", "The slopes leave out spin–orbit coupling, which can change them.", "The remaining notes are on the crystal's structure and ground state.", "r²SCAN+rVV10 can choose the wrong magnetic order, or give one to a crystal that really has none."], "caution": "The crystal's structure or ground state is in some doubt; see the notes after the results.", "structure": {"cell": {"a": 15.129, "b": 3.488, "c": 7.239, "beta": 103.17}, "sites": [["Mn", "4i", 0.3295, 0, 0.6572], ["Te", "2a", 0, 0, 0], ["S", "4i", 0.1771, 0, 0.1234], ["S", "4i", 0.1724, 0, 0.5632], ["S", "4i", 0.4899, 0, 0.727]], "relaxed_in": "r²SCAN+rVV10", "starting_structure": "a calculated one from the Alexandria database"}, "values": {"gap_slope_with_pressure_meV_per_GPa": -65.6, "gap_slope_with_log_volume_eV": 1.81, "least_direct_gap_slope_with_log_volume_eV": 2.42, "log_moment_slope_with_log_volume": 0.31, "hydrostatic_bulk_modulus_GPa": 27.6}, "ground_state": {"method": "r²SCAN+rVV10", "program": "dft", "energy_above_hull_meV_per_atom": 64, "band_gap_eV": 0.22, "band_gap_with_spin_orbit_eV": 0.21, "magnetic_order": "antiferromagnetic"}, "notes_on_the_results": {"notes": ["With 1% less and more volume (steps of 0.01 in ln V), and the shape and atoms relaxed, in the same magnetic order, the pressure changes by +0.29 and −0.26 GPa, which is a bulk modulus of 27.6 GPa. Each 1% of volume changes a by 0.48%, b by 0.12% and c by 0.55%, and the angles too.", "The r²SCAN+rVV10 gap changes by −18 meV when squeezed and by +18 meV when stretched, so dE/d ln V is 1.81 eV and dE/dP is −65.6 meV per GPa.", "The least direct gap changes by −24 meV when squeezed and by +24 meV when stretched, so its dE/d ln V is 2.42 eV and its dE/dP is −87.7 meV per GPa.", "The integral of the spin density's size, which is 0.81 μB per atom, changes by −0.31% when squeezed and by +0.31% when stretched, so d ln m/d ln V is 0.31.", "The remaining notes are on the crystal's structure and ground state.", "Calculated moments can open a gap as narrow as this crystal's in one that is really a metal, as r²SCAN's do in TaSe₂, though a real gap may also be wider."]}, "run_times": {"this_property": ["r²SCAN+rVV10 relaxation in a fixed cell, 9 runs (18 atoms, 120 k-points, spin-polarised): from 16 s (1 step) to 36 s (4 steps) on 16 vCPUs (AMD EPYC), summing to 3.6 min.", "r²SCAN+rVV10 single point with band energies, 3 runs (18 atoms, 120 k-points, bands at 135 k-points, spin-polarised): 34 to 39 s each on 16 vCPUs (AMD EPYC), summing to 1.8 min.", "Together these used 86 vCPU-minutes."]}}